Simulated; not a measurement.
{"formula": "Ca2LaPaN4", "space_group": "P2/m", "property": "relaxed structure and formation energy", "method": {"name": "r²SCAN", "program": "dft", "known_error": "On compounds of Pa to Cm in our tests, with or without rVV10, it missed over 50 measured formation enthalpies by 0.07 to 0.08 eV per atom and 147 volumes by 2.2% on average. Its competing phases and elements may have used any of our builds. Put on one zero, their energies agreed within 0.13 meV per atom in nine of ten, but about one magnetic run in fifty ended in another state."}, "notes": ["A learned potential took the relaxation's first steps, and DFT finished it. No distortion of lower symmetry was looked for, except any that an order of spins or orbitals brings, so the crystal may be unstable against one.", "The values with spin–orbit coupling rest on a further run, with no atom moved. All the others leave it out. With Pa to Cm we haven't tested the coupling's effect on the formation energy against measurement, and it can differ much between functionals and between programs.", "The hull is built from a list of measured and predicted phases of these elements, in the same method. Most of those were relaxed by a learned potential and then loosely by DFT, which in a few left the potential's cell as it was.", "In our tests the cohesive energies of Th to Cm missed by up to 1 eV per atom.", "A label such as Ca1 counts that element's sites, in the structure's order.", "Through its 6 N, Ca1 shares edges with 6 Ca, 4 La and 2 Pa, and corners with 6 Pa. Through its 6 N, Ca2 shares edges with 6 Ca, 2 La and 4 Pa, and corners with 6 La. Through its 6 N, La shares edges with 6 Ca, 2 La and 4 Pa, and corners with 6 Ca. Through its 6 N, Pa shares edges with 6 Ca, 4 La and 2 Pa, and corners with 6 Ca.", "Our list of phases has no other structure of this formula, so none was compared.", "Few compounds of Pa have been made, so a missing competing phase is likelier than usual.", "Protactinium has no stable isotope, so this crystal is radioactive.", "The gap in r²SCAN is typically 20 to 30% too narrow, by our tests.", "With spin–orbit coupling a gap in r²SCAN is usually too narrow, so it needn't be nearer the real one than the gap without."], "values": {"formation_energy_eV_per_atom": -1.587, "energy_above_hull_meV_per_atom": 53, "cohesive_energy_eV_per_atom": 5.79, "band_gap_eV": 1.48, "gap_is_direct": true, "least_direct_gap_eV": 1.48, "density_g_per_cm3": 6.45, "volume_Å3_per_atom": 16.3, "magnetic_order": "none", "formation_energy_with_spin_orbit_eV_per_atom": -1.599, "band_gap_with_spin_orbit_eV": 1.29, "least_direct_gap_with_spin_orbit_eV": 1.29, "dimensions_of_bonding": 3, "is_polar": false, "nearest_neighbours_Å": {"Pa–N": 2.25, "La–N": 2.54, "Ca–N": 2.55}, "neighbours": {"Ca1": "6 N (4 at 2.66 and 2 at 2.84 Å) [CaN₆ octahedron, angles 86 to 94°]", "Ca2": "6 N (2 at 2.55 and 4 at 2.56 Å) [CaN₆ octahedron, angles 82 to 98°]", "La": "6 N (4 at 2.54 and 2 at 2.55 Å), 6 Ca at 3.55 Å, 2 La at 3.62 Å and 4 Pa at 3.63 Å [LaN₆ octahedron, angles 79 to 101°]", "Pa": "6 N (2 at 2.25 and 4 at 2.42 Å), 6 Ca at 3.55 Å, 2 Pa at 3.62 Å and 4 La at 3.63 Å [PaN₆ octahedron, angles 83 to 97°]", "N1": "1 Pa at 2.25 Å, 2 La at 2.54 Å and 3 Ca (2 at 2.56 and 1 at 2.84 Å)", "N2": "2 Pa at 2.42 Å, 3 Ca (1 at 2.55 and 2 at 2.66 Å) and 1 La at 2.55 Å"}, "shortest_distances_of_other_pairs_Å": {"Ca–Ca": 3.62}, "lowest_mixture_of_other_formulas": [{"formula": "Ca2PaN3", "space_group": "Fddd", "share_of_atoms": 0.75, "formation_energy_eV_per_atom": -1.677, "structure_is_by_analogy": true}, {"formula": "LaN", "space_group": "I4mm", "share_of_atoms": 0.25, "formation_energy_eV_per_atom": -1.531, "structure_is_from": "our own calculations"}], "energy_above_that_mixture_meV_per_atom": 53}, "structure": {"cell": {"a": 6.102, "b": 3.615, "c": 6.298, "beta": 110.22}, "sites": [["Ca", "1a", 0, 0, 0], ["Ca", "1f", 0, 0.5, 0.5], ["La", "1e", 0.5, 0.5, 0], ["Pa", "1g", 0.5, 0, 0.5], ["N", "2m", 0.2819, 0, 0.7235], ["N", "2n", 0.2745, 0.5, 0.274]], "relaxed_in": "r²SCAN", "before_relaxation": {"source": "a calculated one from the Alexandria database", "space_group": "P2/m", "cell": {"a": 6.127, "b": 3.629, "c": 6.316, "beta": 110.21}, "sites": [["Ca", "1a", 0, 0, 0], ["Ca", "1f", 0, 0.5, 0.5], ["La", "1e", 0.5, 0.5, 0], ["Pa", "1g", 0.5, 0, 0.5], ["N", "2m", 0.2828, 0, 0.7248], ["N", "2n", 0.2765, 0.5, 0.2749]]}}, "notes_on_the_results": {"notes": ["The formation energy is relative to fcc Ca, double hcp La, tetragonal Pa and N₂ molecules.", "The LaN in the mixture lies 12 meV per atom below a measured form, which is in space group Fm-3m (COD 1537959).", "No moments survive from a start with parallel spins.", "The band gap is direct, at Γ. The valence bands are as high at the zone-boundary point k = (0.5, 0, 0), to within 0.01 eV. Here k is in the reciprocal axes of the conventional cell."]}, "run_times": {"relaxation_and_ground_state": ["The learned potential PET-MAD, first guess at the structure, which DFT may not use (8 atoms): 7 s on 4 vCPUs (Intel Xeon).", "r²SCAN single point, 3 runs (8 atoms): from 7 s (48 k-points) to 20 s (300 k-points) on 4 vCPUs (Intel Xeon), summing to 39 s.", "r²SCAN relaxation (8 atoms, 80 k-points, 6 steps): 14 s on 4 vCPUs (Intel Xeon).", "r²SCAN single point with band energies, 2 runs (8 atoms, 80 k-points): 11 s (bands at 25 k-points) and 22 s (bands at 137 k-points) on 4 vCPUs (Intel Xeon).", "r²SCAN+SOC single point with band energies (8 atoms, 48 k-points, bands at 10 k-points): 15 s on 4 vCPUs (Intel Xeon).", "r²SCAN+SOC single point with band energies (8 atoms, 48 k-points, with a search for the band edges over many further k-points): 10 s on 16 vCPUs (Intel Xeon).", "Together these used 9.9 vCPU-minutes."]}}